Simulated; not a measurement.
{"formula": "K4LiNp3O12", "space_group": "I4/mmm", "property": "altermagnetism and spin splitting", "method": {"name": "r²SCAN+U (U = 1 eV on Np)", "program": "dft", "known_error": "Its classing of a given order agreed with a second analysis for all 137 antiferromagnets in our tests, and r²SCAN overstated the largest splitting by 40% in the one metal that we set against photoemission (Yang et al., arXiv:2405.12575)."}, "notes": ["These values belong to the calculated collinear order, which may well not be the real one, and another order would have others.", "The remaining notes are on the crystal's structure and ground state.", "The moments on neptunium are the spins alone, without the orbital moment, which opposes the spin and is usually as large or larger. The real moments on neptunium, and their order, may be quite different, or they may vanish.", "With spin–orbit coupling a gap in r²SCAN+U is usually too narrow, so it needn't be nearer the real one than the gap without.", "r²SCAN+U can choose the wrong magnetic order, or give one to a crystal that really has none.", "With a U, an order of the f orbitals can distort a crystal far more than it really does."], "values": {"is_altermagnet": true, "largest_spin_moment_within_a_sphere_μB": 0.92, "wave_type": "d", "mean_splitting_in_the_top_1_eV_of_filled_states_eV": 0.022, "mean_splitting_in_the_bottom_1_eV_of_empty_states_eV": 0.013, "largest_splitting_in_those_filled_states_eV": 0.208, "is_clearly_below_other_sorts_of_order": false, "best_other_order_less_best_altermagnet_meV_per_magnetic_atom": 0.2}, "structure": {"cell": {"a": 8.508, "c": 8.501}, "sites": [["K", "8f", 0.25, 0.25, 0.25], ["Li", "2a", 0, 0, 0], ["Np", "2b", 0, 0, 0.5], ["Np", "4c", 0, 0.5, 0], ["O", "4d", 0, 0.5, 0.25], ["O", "4e", 0, 0, 0.2789], ["O", "8i", 0.2787, 0, 0], ["O", "8j", 0.2566, 0.5, 0]], "relaxed_in": "r²SCAN+U (U = 1 eV on Np)", "starting_structure": "a calculated one from the Alexandria database"}, "ground_state": {"method": "r²SCAN+U", "program": "dft", "energy_above_hull_meV_per_atom": 10, "magnetic_order": "antiferromagnetic"}, "notes_on_the_results": {"notes": ["In the calculated order, spins are opposed in all of the Np2–Np2 pairs at 4.25 Å and in all at 6.02 Å. An element's sites are numbered as they come in the structure. The real crystal's pattern can be another.", "It is an altermagnet, of d-wave type. No translation or inversion takes one spin's atoms to the other's, but a fourfold rotation does. So the two spins' bands are split, with a sign that changes across two surfaces through Γ. Of the orders that were searched, the best that isn't an altermagnet lies within 0.5 meV per magnetic atom of it, which is too close to rank. That compares the best order of each sort on the structure and k-points of the search's rougher runs, and so leaves out what each gains by relaxing. An order that alternates from cell to cell is no altermagnet. For each of the 3 distinct ways to double the cell, the one that is most like this order was also run, with no atom moved from this order's own relaxed structure. The lowest of those, which alternates across the (100) planes, lies within 0.5 meV per magnetic atom of it, which is too close to rank. The energy that is given for the best other order counts the lowest of the doubled cells too.", "The splittings leave out spin–orbit coupling, and are between each band and the same band of the other spin at its k-point. A mean splitting is over a mesh of 251 k-points that is skewed to keep off the planes where symmetry allows no splitting. The largest splitting found in the top 1 eV of the filled states is 0.21 eV, between −0.65 and −0.44 eV from the valence top, at a point near k = (0.66, 0.05, 0.04). Bands are paired in order of energy, which understates a splitting where they cross. Here k is in the reciprocal axes of the conventional cell.", "Its class and wave type belong to the distorted crystal, and can be others in space group Im-3m, with which the relaxation began.", "The remaining notes are on the crystal's structure and ground state.", "The crystal's relaxation began in space group Im-3m with 20 atoms in the primitive cell, and didn't keep that symmetry."]}, "run_times": {"this_property": ["r²SCAN+U single point with band energies (20 atoms, 5×5×5 k-mesh, bands at 125 k-points, spin-polarised): 88 s on 16 vCPUs (Intel Xeon).", "r²SCAN+U single point (20 atoms, 4×4×4 k-mesh, spin-polarised): 2.2 min on 4 vCPUs (Intel Xeon).", "r²SCAN+U single point, 3 runs (40 atoms, 32 k-points, spin-polarised): 30 s to 3.6 min each on 16 vCPUs, summing to 5.5 min.", "Together these used 2.0 vCPU-hours."]}}